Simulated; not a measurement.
{"material": "amorphous Hf₉₀Zr₁₀ oxide", "family": "amorphous high-κ oxides", "design": {"base": "Hf", "second": "Zr", "second_percent": 10, "third": null, "third_percent": 0, "fourth": null, "fourth_percent": 0, "nitrogen": 0}, "nominal_atomic_percent": {"Hf": 30.0, "O": 66.67, "Zr": 3.33}, "method": "One cell of this glass, which learned potentials quenched from the melt and DFT then relaxed. One cell's values scatter about the glass's. Springs kept the hot anions from pairing. So fast a quench leaves more disorder than a real glass has, and the composition may really crystallise or unmix. VASP then calculated the cells in r²SCAN+rVV10 at one k-point, without spin. A learned potential proposes how the ions follow a strain or a field, and directions in which it slides are pinned. That can leave one cell's modulus a fifth too high. The moduli are Voigt's averages, an upper bound. Neighbours are counted within 1.32 times the cation's usual distance to its three nearest anions, and their means are over the cations. The mean bond length averages each kind of bond's median. The formation energy is from the elements' crystals and molecules, with no correction. The electrons' responses are plain r²SCAN's. The spectrum is of independent electrons on a finer mesh, with the empty bands raised by HSE06's shift. Tauc's line is fitted where α is 30,000 to 200,000 per cm, and no gap is given where it ends well below the cells' lowest transitions. The index is at 633 nm, from ε∞ in a finite field, with that spectrum's dispersion.", "check_against_measurements": {"summary": "Against measurements on dense films and bulk glasses of oxides and oxynitrides, this method's mean error, and its root-mean-square error in a change, were: density 1% low and 5% (45 cases); Young's modulus 18% low and 21% (29 cases); index 1% high and 3% (34 cases); dielectric constant κ 3% low and 37% (76 cases); Tauc gap 13% low and 23% (31 cases, and 1 with no value). Over amorphous materials of all sorts, they were 1% high and 2% for 50 bond lengths, and 1% high and 13% for 53 coordination numbers. No formation energy or thermal conductivity was compared.", "properties": {"density": {"bar": "met", "least_change_taken_as_resolved": "12%"}, "Young's modulus": {"bar": "missed, with an error in a change of 21% (23% among films), against a bar of 11% and 64% for predicting no change", "least_change_taken_as_resolved": "26%"}, "refractive index": {"bar": "missed, with an error in a change of 4.1% among films, against a bar of 3.5% and 19% for predicting no change", "least_change_taken_as_resolved": "7%"}, "dielectric constant κ": {"bar": "missed, with an error in a change of 37% (45% among films), against a bar of 15% and 90% for predicting no change", "least_change_taken_as_resolved": "57%"}, "Tauc gap": {"bar": "missed, with an error in a change of 23%, against a bar of 9% and 39% for predicting no change", "least_change_taken_as_resolved": "26%"}, "mean bond length": {"bar": "missed, with an error in a change of 2.7% among films, against a bar of 2% and 22% for predicting no change", "least_change_taken_as_resolved": "4%"}, "mean coordination number": {"bar": "missed, with an error in a change of 13% (15% among films), against a bar of 10% and 69% for predicting no change", "least_change_taken_as_resolved": "17%"}}}, "atoms_in_the_cell": {"Hf": 30, "O": 68, "Zr": 4}, "density_g_per_cm3": 8.906, "youngs_modulus_gpa": 137.546, "mean_coordination": 6.471, "mean_bond_length_angstrom": 2.117, "formation_energy_ev_per_atom": -3.691, "static_dielectric_constant": 21.644, "refractive_index": 2.106, "tauc_gap_ev": 5.135, "bulk_modulus_gpa": 132.118, "shear_modulus_gpa": 51.846, "electronic_dielectric_constant": 4.302, "hse06_gap_between_levels_at_gamma_ev": 5.06, "failures": [], "structure_from_the_learned_potential": {"cubic_cell_side_angstrom": 10.851, "positions_angstrom": {"Hf": [[5.39, 0.347, 9.663], [2.481, 3.646, 0.327], [10.587, 4.477, 7.886], [10.777, 1.288, 0.444], [3.577, 8.125, 4.238], [3.976, 3.366, 3.089], [3.012, 6.592, 1.398], [8.662, 5.198, 3.759], [6.469, 8.05, 2.523], [6.948, 2.927, 1.704], [1.813, 1.869, 5.189], [9.655, 7.672, 8.142], [4.227, 0.471, 2.095], [2.252, 6.234, 9.17], [6.489, 3.361, 5.495], [10.415, 4.963, 0.784], [1.739, 9.322, 6.713], [9.696, 2.309, 5.728], [6.211, 8.913, 6.313], [6.845, 0.544, 4.061], [7.097, 6.022, 7.365], [9.947, 8.552, 0.748], [7.656, 5.593, 10.651], [4.305, 0.65, 6.895], [8.456, 2.454, 9.405], [1.645, 1.967, 8.528], [7.64, 10.815, 0.783], [2.44, 9.593, 10.105], [5.674, 7.685, 9.749], [3.173, 4.64, 6.185]], "O": [[0.538, 2.678, 6.899], [3.318, 2.553, 9.67], [1.184, 5.177, 6.441], [3.176, 1.345, 3.908], [0.316, 6.37, 8.61], [5.954, 10.089, 2.57], [2.121, 8.269, 8.404], [5.342, 1.916, 8.338], [10.536, 8.851, 6.641], [1.365, 0.449, 9.964], [8.29, 4.667, 1.585], [0.074, 1.033, 4.786], [3.868, 9.481, 6.021], [3.622, 5.292, 7.999], [1.961, 0.45, 6.849], [6.23, 9.464, 10.346], [1.619, 8.95, 4.799], [2.084, 3.771, 4.465], [10.235, 8.735, 9.65], [5.599, 7.52, 7.63], [5.588, 8.139, 4.543], [4.507, 7.32, 2.477], [7.93, 1.06, 2.516], [7.825, 7.22, 9.171], [1.888, 7.197, 2.967], [4.704, 4.055, 4.881], [5.485, 1.323, 5.474], [9.966, 3.977, 4.819], [3.023, 6.374, 5.12], [5.361, 4.102, 1.836], [10.581, 5.305, 2.731], [8.842, 2.138, 0.544], [7.858, 1.744, 5.381], [7.532, 0.696, 9.609], [0.954, 0.584, 2.021], [7.988, 7.872, 6.57], [3.614, 10.604, 8.683], [5.923, 10.39, 7.578], [9.358, 6.678, 0.473], [9.353, 4.468, 9.857], [5.88, 1.214, 0.645], [7.677, 9.772, 4.911], [5.997, 4.2, 7.295], [6.07, 5.644, 9.286], [7.979, 7.164, 3.543], [3.679, 5.119, 10.502], [10.205, 8.897, 3.009], [3.151, 2.576, 6.819], [1.254, 8.861, 0.872], [3.59, 7.66, 10.383], [5.518, 1.873, 3.027], [7.999, 8.92, 1.426], [7.388, 3.604, 3.636], [8.886, 3.105, 7.485], [3.871, 10.462, 0.308], [2.777, 4.757, 2.145], [1.389, 4.037, 9.131], [9.074, 5.743, 7.494], [0.585, 3.204, 0.869], [10.145, 6.603, 4.899], [9.62, 10.541, 0.51], [3.281, 2.22, 1.486], [10.498, 2.012, 9.294], [1.324, 5.912, 0.231], [7.396, 5.236, 5.482], [6.832, 3.555, 10.308], [6.376, 6.929, 0.705], [3.27, 9.693, 2.905]], "Zr": [[4.982, 3.842, 9.084], [1.001, 5.681, 4.318], [1.222, 9.699, 2.82], [9.309, 8.398, 4.797]]}}, "structure_relaxed_by_dft": {"cubic_cell_side_angstrom": 10.827, "positions_angstrom": {"Hf": [[5.348, 0.375, 9.639], [2.476, 3.658, 0.325], [10.562, 4.463, 7.876], [10.726, 1.284, 0.445], [3.573, 8.102, 4.235], [3.99, 3.38, 3.069], [2.969, 6.619, 1.395], [8.655, 5.19, 3.748], [6.445, 8.021, 2.523], [6.963, 2.904, 1.698], [1.812, 1.873, 5.162], [9.636, 7.666, 8.146], [4.201, 0.475, 2.083], [2.249, 6.226, 9.148], [6.512, 3.341, 5.505], [10.381, 4.922, 0.789], [1.739, 9.312, 6.704], [9.686, 2.294, 5.707], [6.186, 8.914, 6.306], [6.819, 0.54, 4.034], [7.083, 6.02, 7.339], [9.934, 8.533, 0.762], [7.642, 5.599, 10.638], [4.285, 0.67, 6.868], [8.42, 2.456, 9.376], [1.639, 1.949, 8.513], [7.584, 10.754, 0.777], [2.403, 9.57, 10.08], [5.658, 7.677, 9.726], [3.217, 4.623, 6.165]], "O": [[0.517, 2.661, 6.891], [3.316, 2.533, 9.657], [1.208, 5.146, 6.433], [3.174, 1.309, 3.906], [0.319, 6.353, 8.581], [5.941, 10.063, 2.543], [2.122, 8.25, 8.381], [5.337, 1.934, 8.301], [10.516, 8.831, 6.631], [1.336, 0.452, 9.957], [8.288, 4.67, 1.586], [0.079, 1.016, 4.756], [3.869, 9.47, 6.005], [3.604, 5.286, 7.99], [1.933, 0.46, 6.824], [6.181, 9.459, 10.347], [1.622, 8.929, 4.799], [2.119, 3.766, 4.45], [10.286, 8.727, 9.635], [5.581, 7.516, 7.616], [5.58, 8.119, 4.537], [4.492, 7.299, 2.471], [7.916, 1.048, 2.494], [7.804, 7.248, 9.167], [1.875, 7.199, 2.985], [4.73, 4.028, 4.864], [5.485, 1.322, 5.464], [9.977, 3.973, 4.819], [3.032, 6.352, 5.113], [5.384, 4.111, 1.845], [10.568, 5.289, 2.728], [8.812, 2.167, 0.545], [7.861, 1.715, 5.337], [7.499, 0.694, 9.596], [0.97, 0.549, 1.983], [7.969, 7.867, 6.569], [3.564, 10.608, 8.65], [5.888, 10.375, 7.59], [9.364, 6.662, 0.441], [9.323, 4.45, 9.831], [5.85, 1.219, 0.65], [7.642, 9.737, 4.889], [5.919, 4.231, 7.252], [6.085, 5.646, 9.254], [7.959, 7.132, 3.532], [3.698, 5.109, 10.473], [10.174, 8.876, 3.002], [3.133, 2.571, 6.8], [1.278, 8.784, 0.881], [3.573, 7.644, 10.355], [5.505, 1.863, 3.018], [7.977, 8.866, 1.417], [7.394, 3.585, 3.636], [8.815, 3.097, 7.446], [3.835, 10.447, 0.295], [2.786, 4.771, 2.136], [1.386, 4.013, 9.116], [9.049, 5.734, 7.499], [0.589, 3.179, 0.871], [10.116, 6.583, 4.9], [9.567, 10.508, 0.488], [3.281, 2.232, 1.488], [10.454, 2.008, 9.265], [1.328, 5.846, 0.222], [7.406, 5.217, 5.48], [6.808, 3.556, 10.289], [6.351, 6.919, 0.699], [3.274, 9.656, 2.892]], "Zr": [[4.974, 3.857, 9.077], [1.001, 5.657, 4.337], [1.225, 9.655, 2.83], [9.28, 8.378, 4.805]]}}, "run_times": ["melt and quench on the learned potential PET-MAD-S 1.6 (with VASP's single points, to correct its pressure), 6 runs (99 to 102 atoms): 5,102 to 7,380 s each on 4 vCPUs (AMD EPYC).", "r²SCAN+rVV10 relaxation in VASP, 6 runs (99 to 102 atoms): 440 to 581 s each on 16 vCPUs (AMD EPYC).", "r²SCAN response to a field in VASP, 4 runs (99 to 102 atoms): 1,794 to 3,286 s each on 16 vCPUs (AMD EPYC).", "r²SCAN+rVV10 force constants in VASP, 4 runs (99 to 102 atoms): 627 to 1,056 s each on 16 vCPUs (AMD EPYC).", "r²SCAN+rVV10 elastic constants in VASP, 6 runs (99 to 102 atoms): 819 to 1,958 s each on 16 vCPUs (AMD EPYC, Intel Xeon).", "HSE06 levels in VASP, 4 runs (99 to 102 atoms): 276 to 359 s each on 16 vCPUs (AMD EPYC).", "r²SCAN optical spectrum in VASP, 4 runs (99 to 102 atoms): 542 to 834 s each on 16 vCPUs (AMD EPYC, Intel Xeon)."]}